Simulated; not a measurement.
{"formula": "FeTi2S4", "space_group": "C2/m", "property": "orbital make-up of the electronic states", "method": {"name": "r²SCAN, with Löwdin's projections of the states", "program": "our DFT code", "known_error": "In our tests on 61 crystals, our DFT code and VASP agreed within 0.05 eV on a centre and 1 point on a share nine times in ten, but another choice of orbitals often changes a share by 10 to 60% of itself, and typically moves a centre by 0.1 eV, or by 0.3 for an early metal's d and 0.7 for a metal's p."}, "notes": ["Our DFT code projects the states on free atoms' orbitals, made orthogonal by Löwdin's method, and our own script averages over energy, so counts and shares are approximate.", "A shell's centre is the mean energy of the middle 80% of its filled states, over all its element's atoms, and its marks are the means around their 10% and 90% points. Its count includes its share of the bonds, so a formally empty shell has one too.", "Energies are from the Fermi level, and states are counted down to −12 eV, or −17 for Ti 3d and S 3p. A shell may have gaps between its marks, so its centre is a mean and needn't be a level. Weight in a distant band can pull a mark far out, and the centre too.", "Densities of states are of both spins, and are converged to about 5%, except beside narrow peaks and in dips. Those at the Fermi level are averaged over about 0.1 eV, so beside a steep edge they take in its tail.", "The rest of the states lies in shells that aren't named, such as most elements' outer s, or in no orbital, as between the atoms. Most metals' empty p shells aren't projected on, so their neighbours' counts and shares take in part of that weight.", "The remaining notes are on the crystal's structure and ground state.", "Without a U, r²SCAN can turn an insulating sulfide or selenide with moments into a metal, as r²SCAN did GaV₄S₈ in our tests, though most such metals had no gap in HSE06 either.", "r²SCAN can give a metal moments that are too large, or that the real one lacks, and can choose the wrong order.", "r²SCAN puts the magnetic metals Cr, Fe and Co too low in energy beside many of their compounds, so this crystal's energy above the hull may be too high."], "structure": {"cell": {"a": 12.98, "b": 3.441, "c": 5.982, "beta": 117.47}, "sites": [["Fe", "2a", 0, 0, 0], ["Ti", "4i", 0.2553, 0, 0.2391], ["S", "4i", 0.1208, 0, 0.7926], ["S", "4i", 0.3706, 0, 0.7071]], "relaxed_in": "r²SCAN", "starting_structure": "a calculated one from the Materials Project"}, "values": {"filled_shells": {"Fe 3d": {"electrons_per_atom": 6.5, "centre_eV": -2.99, "lower_mark_eV": -5.4, "upper_mark_eV": -0.5}, "Ti 3d": {"electrons_per_atom": 2.8, "centre_eV": -3.24, "lower_mark_eV": null, "upper_mark_eV": -0.4}, "S 3p": {"electrons_per_atom": 4.7, "centre_eV": -4.32, "lower_mark_eV": -6.3, "upper_mark_eV": -2.2}}, "states_at_the_fermi_level_per_eV_per_atom": 0.39, "mean_states_per_eV_per_atom_in_ranges_from_the_fermi_level": {"−1.5 to 0 eV": 0.4, "−0.3 to 0 eV": 0.4, "0 to 0.3 eV": 0.43, "0 to 1.5 eV": 0.87}, "shares_at_the_fermi_level_percent": {"Ti 3d": 68, "Fe 3d": 17, "S 3p": 11, "the rest": 4}, "states_at_the_fermi_level_per_eV_per_atom_of_its_element": {"Fe 3d": 0.46, "Ti 3d": 0.94, "S 3p": 0.073}}, "ground_state": {"method": "r²SCAN", "program": "our DFT code", "energy_above_hull_meV_per_atom": 2, "magnetic_order": "ferrimagnetic"}, "notes_on_the_results": {"notes": ["Part of Ti 3d lies far down, among the s bands, which pull its lower mark down to −8.3 eV, so that isn't given as a value.", "Within 1.5 eV of the Fermi level the density of states, per eV and atom and averaged over about 0.1 eV, is highest (1.18) at +1.45 eV. Within 1.5 eV of the Fermi level it is lowest (0.30) at −1.45 eV."]}, "run_times": {"this_property": ["Our DFT code, r²SCAN single point with density of states (7 atoms, 847 k-points, 5,200-point k-mesh for the density of states, spin-polarised): 1.8 min on 16 vCPUs (Intel Xeon)."]}}